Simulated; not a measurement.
{"formula": "Sc6AuSb2", "space_group": "P-62m", "property": "a calculation that gave no result", "of": {"calculation": "magnetocrystalline anisotropy", "settings": {"functional": "r2SCAN", "self-consistent": false}}, "method": {"name": "magnetocrystalline anisotropy, for the crystal as relaxed in r²SCAN", "program": "dft"}, "notes": ["The remaining notes are on the crystal's structure and ground state.", "r²SCAN can give a metal moments that are too large, or that the real one lacks, and can choose the wrong order."], "structure": {"cell": {"a": 7.715, "c": 4.015}, "sites": [["Sc", "3f", 0.4037, 0, 0], ["Sc", "3g", 0.7542, 0, 0.5], ["Au", "1a", 0, 0, 0], ["Sb", "2d", "1/3", "2/3", 0.5]], "relaxed_in": "r²SCAN", "starting_structure": "a calculated one from the Alexandria database"}, "ground_state": {"method": "r²SCAN", "program": "dft", "energy_above_hull_meV_per_atom": 35, "magnetic_order": "ferromagnetic"}, "notes_on_the_results": {"notes": ["The anisotropy is not settled, since the spins' response to spin–orbit coupling could not be solved."]}, "run_times": {"this_calculation": ["r²SCAN single point with force-theorem magnetic anisotropy, stopped by an error (9 atoms, 225 k-points, spin-polarised): 37 s on 16 vCPUs (AMD EPYC)."]}}